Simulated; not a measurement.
{"formula": "HoRe2", "space_group": "P6_3/mmc", "property": "plasma frequency and Fermi velocity", "method": {"name": "r²SCAN", "program": "Our DFT code and BoltzTraP2 26.3.1", "known_error": "In our tests on 28 metals, its plasma frequencies missed the measured ones by 13% in the median and were mostly too high, most of all in the magnets Fe and FeSn, at 1.7 and 2.6 times the measured."}, "notes": ["BoltzTraP2 interpolated the bands from 1254 irreducible k-points. The sums over the Fermi surface are at 300 K, without spin–orbit coupling. The plasma frequency is Drude's, unscreened. All electrons are taken to have one mean free path λ, which isn't calculated. Correlations that make electrons heavier are left out.", "The remaining notes are on the crystal's structure and ground state.", "Ho is calculated as trivalent, with its 4f electrons held in the core, so their moment and levels are left out. Its PAW file is pslibrary's, regenerated with an added f projector that was set by agreement with VASP.", "The ground state's values with spin–orbit coupling are our DFT code's without it, plus the changes that VASP finds in r²SCAN, since our DFT code can't add it with our PAW files that hold 4f electrons in the core."], "values": {"plasma_frequency_eV": 3.99, "rms_fermi_velocity_1e5_m_per_s": 4.02, "resistivity_times_mean_free_path_1e-16_ohm_m2": 13.6, "lowest_plasma_frequency_eV": 3.89, "highest_plasma_frequency_eV": 4.19, "resistivity_times_mean_free_path_along_best_axis_1e-16_ohm_m2": 11.9, "resistivity_times_mean_free_path_along_worst_axis_1e-16_ohm_m2": 14.7}, "structure": {"cell": {"a": 5.382, "c": 8.773}, "sites": [["Ho", "4f", "1/3", "2/3", 0.0617], ["Re", "2a", 0, 0, 0], ["Re", "6h", 0.8291, 0.6582, 0.25]], "relaxed_in": "r²SCAN", "starting_structure": "a calculated one from the Materials Project"}, "ground_state": {"method": "r²SCAN", "program": "our DFT code", "energy_above_hull_meV_per_atom": 0, "magnetic_order_without_4f_moments": "none"}, "notes_on_the_results": {"notes": ["The plasma frequency is 3.89 eV in the ab plane and 4.19 along c, with a root mean square of 3.99. On their own k-mesh, these sums have 0.69 states per eV and atom at the Fermi level.", "The resistivity times λ is 14.7 × 10⁻¹⁶ Ω m² in the ab plane and 11.9 along c, with a harmonic mean of 13.6."]}, "run_times": {"this_property": ["Our DFT code, r²SCAN single point with band energies (12 atoms, 320 k-points, bands at 48 k-points): 25 s on 4 vCPUs (AMD EPYC).", "Our DFT code, r²SCAN single point with band energies, 9 runs (12 atoms, 320 k-points): from 10 s (bands at 95 k-points) to 48 s (bands at 627 k-points) on 16 vCPUs (AMD EPYC), summing to 3.8 min.", "BoltzTraP2, band interpolation and Boltzmann transport, 5 runs (12 atoms): from 10 s (14 bands, 95 irreducible k-points) to 30 s (14 bands, 1,254 irreducible k-points) on 4 vCPUs (Intel Xeon), summing to 81 s.", "Together these used 67 vCPU-minutes."]}}